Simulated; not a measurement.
{"formula": "MgV3(P2O7)2", "space_group": "P2_1/c", "property": "relaxed structure and formation energy", "method": {"name": "r²SCAN+U (U = 1 eV on V)", "program": "dft", "known_error": "On oxides and halides with a U in our tests, it missed measured formation enthalpies by 0.03 eV per atom and volumes by 1% on average. Its competing phases and elements may have used any of our builds. Put on one zero, their energies agreed within 0.13 meV per atom in nine of ten, but about one magnetic run in fifty ended in another state."}, "notes": ["The hull is built from a list of measured and predicted phases of these elements, in the same method. Most of those were relaxed by a learned potential and then loosely by DFT, which in a few left the potential's cell as it was.", "The energies of the metals with a U, and of O₂, F₂ and Cl₂, each have a shift that is fitted to measured formation enthalpies.", "A label such as V1 counts that element's sites, in the structure's order.", "The formation energy is relative to hcp Mg, V's fitted energy, black P (measured enthalpies usually start from red P or else from white P, which lies higher) and O₂'s fitted energy.", "Its gap is called direct or indirect in the zone of the magnetic cell, which is twice as large as the crystal's primitive cell and folds its bands.", "In our tests on oxides, the gap in r²SCAN with a U missed measured ones by 0.5 eV on average, and was about as often too wide as too narrow.", "r²SCAN+U can choose the wrong magnetic order, or give one to a crystal that really has none."], "values": {"formation_energy_eV_per_atom": -2.525, "energy_above_hull_meV_per_atom": 56, "band_gap_eV": 2.71, "gap_is_direct": false, "least_direct_gap_eV": 2.73, "density_g_per_cm3": 3.62, "volume_Å3_per_atom": 10.94, "magnetic_order": "antiferromagnetic", "kind_of_order_is_decided_in_this_method": true, "net_moment_μB_per_formula_unit": 0.0, "dimensions_of_bonding": 3, "is_polar": false, "nearest_neighbours_Å": {"P–O": 1.49, "V–O": 2.09, "Mg–O": 2.16}, "neighbours": {"Mg": "6 O (2 at 2.16, 2 at 2.23 and 2 at 2.43 Å)", "V1": "6 O (2 at 2.10, 2 at 2.21 and 2 at 2.23 Å) [VO₆ octahedron, angles 75 to 105°]", "V2": "6 O at 2.09 to 2.27 Å [VO₆ octahedron, angles 78 to 103°; 1 more O at 2.95 Å]", "P1 and P2": "4 O at 1.49 to 1.61 Å", "O1": "1 P at 1.49 Å and 1 V at 2.13 Å (P–O–V 126°)", "O2 and O5": "1 P at 1.52 Å, 1 Mg at 2.16 to 2.23 Å and 1 V at 2.23 to 2.27 Å", "O3": "2 P at 1.59 and 1.61 Å (139° apart)", "O4": "1 P at 1.55 Å, 2 V at 2.17 and 2.21 Å and 1 Mg at 2.43 Å", "O6 and O7": "1 P at 1.52 Å and 2 V at 2.09 to 2.11 Å"}, "shortest_distances_of_other_pairs_Å": {"V–V": 2.96, "Mg–V": 3.58}, "lowest_mixture_of_other_formulas": [{"formula": "Mg3V4(PO4)6", "space_group": "P-1", "share_of_atoms": 0.561, "formation_energy_eV_per_atom": -2.71, "structure_is_from": "the Materials Project"}, {"formula": "VPO4", "space_group": "Cmcm", "share_of_atoms": 0.333, "formation_energy_eV_per_atom": -2.574, "structure_is_from": "the Materials Project"}, {"formula": "V2O(PO4)", "space_group": "I4_1/amd", "share_of_atoms": 0.081, "formation_energy_eV_per_atom": -2.524, "structure_is_from": "the Materials Project"}, {"formula": "P", "share_of_atoms": 0.025}], "energy_above_that_mixture_meV_per_atom": 56}, "structure": {"cell": {"a": 7.234, "b": 7.388, "c": 9.718, "beta": 112.12}, "sites": [["Mg", "2a", 0, 0, 0], ["V", "2b", 0.5, 0, 0], ["V", "4e", 0.3203, 0.1373, 0.4849], ["P", "4e", 0.0806, 0.0887, 0.6986], ["P", "4e", 0.3567, 0.7046, 0.1822], ["O", "4e", 0.1328, 0.5507, 0.8283], ["O", "4e", 0.1246, 0.2355, 0.6053], ["O", "4e", 0.1538, 0.6, 0.1544], ["O", "4e", 0.2025, 0.1127, 0.8677], ["O", "4e", 0.2942, 0.6173, 0.5987], ["O", "4e", 0.471, 0.5867, 0.1134], ["O", "4e", 0.461, 0.7141, 0.3496]], "relaxed_in": "r²SCAN+U (U = 1 eV on V)", "before_relaxation": {"source": "a calculated one from the Materials Project", "space_group": "P2_1/c", "cell": {"a": 7.457, "b": 7.736, "c": 9.552, "beta": 111.68}, "sites": [["Mg", "2a", 0, 0, 0], ["V", "2b", 0.5, 0, 0], ["V", "4e", 0.3103, 0.1286, 0.4768], ["P", "4e", 0.092, 0.0716, 0.7082], ["P", "4e", 0.3633, 0.7079, 0.1845], ["O", "4e", 0.1084, 0.5268, 0.7966], ["O", "4e", 0.1141, 0.2037, 0.5964], ["O", "4e", 0.168, 0.613, 0.1737], ["O", "4e", 0.2185, 0.1168, 0.8754], ["O", "4e", 0.2981, 0.6218, 0.5978], ["O", "4e", 0.4625, 0.5883, 0.1074], ["O", "4e", 0.481, 0.7193, 0.354]]}}, "notes_on_the_results": {"notes": ["DFT reaches this structure both by itself and after a learned potential has taken the relaxation's first steps. No distortion of lower symmetry was looked for, except any that an order of spins or orbitals brings, so the crystal may be unstable against one.", "Through its 6 O, Mg shares edges with 4 V, and corners with 6 P. Through its 6 O, V1 shares edges with 2 Mg and 2 V, and corners with 6 P. Through its 6 O, V2 shares edges with 1 Mg and 2 V, and corners with 6 P. Through its 4 O, P1 shares corners with 2 Mg, 4 V and 1 P (P–O–P 139°). Through its 4 O, P2 shares corners with 1 Mg, 5 V and 1 P (P–O–P 139°).", "No other structure of this formula was found to lie lower.", "Occupations of the d shells' natural orbitals, out of 1 for each spin, with U = 1 eV on V: V1, majority 0.99, 0.98, 0.97, 0.14, 0.12 and minority 0.12, 0.10, 0.06, 0.04, 0.02; V2, majority 0.99, 0.98, 0.97, 0.13, 0.12 and minority 0.11 × 2, 0.04, 0.03 × 2."]}, "run_times": {"relaxation_and_ground_state": ["The learned potential PET-OMat, first guess at the structure, which DFT may not use (44 atoms): 15 s on 4 vCPUs (AMD EPYC).", "r²SCAN+U single point, 27 runs (spin-polarised): from 8 s (44 atoms, 18 k-points, light settings) to 1.7 min (88 atoms, 45 k-points) on 16 vCPUs (AMD EPYC), summing to 8.4 min.", "r²SCAN+U single point (44 atoms, 18 k-points, light settings): 26 s on 4 vCPUs (AMD EPYC).", "r²SCAN+U relaxation, 4 runs (spin-polarised): from 28 s (44 atoms, 18 k-points, 7 steps) to 2.0 min (88 atoms, 12 k-points, 9 steps) on 16 vCPUs (AMD EPYC), summing to 3.7 min.", "r²SCAN+U single point with band energies, 2 runs (88 atoms, 45 k-points, spin-polarised): 2.9 min (bands at 29 k-points) and 4.2 min (bands at 77 k-points) on 16 vCPUs (AMD EPYC).", "Together these used 5.2 vCPU-hours."]}}